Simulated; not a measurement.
{"formula": "La2RuCu", "space_group": "Amm2", "property": "relaxed structure and formation energy", "method": {"name": "r²SCAN", "program": "dft", "known_error": "On alloys and other crystals with few anions or none in our tests, it missed measured formation enthalpies by 0.05 eV per atom and volumes by 1.5% on average. Its competing phases and elements may have used any of our builds. Put on one zero, their energies agreed within 0.13 meV per atom in nine of ten, but about one magnetic run in fifty ended in another state."}, "notes": ["DFT took every step of the relaxation. No distortion of lower symmetry was looked for, except any that an order of spins or orbitals brings, so the crystal may be unstable against one.", "The hull is built from a list of measured and predicted phases of these elements, in the same method. Most of those were relaxed by a learned potential and then loosely by DFT, which in a few left the potential's cell as it was.", "In our tests the cohesive energies of 22 transition metals missed by 0.4 eV per atom on average, and a compound carries its elements' errors in proportion.", "The states at the Fermi level are averaged over about 0.1 eV.", "A label such as La1 counts that element's sites, in the structure's order.", "The formation energy is relative to double hcp La, hcp Ru and fcc Cu."], "caution": "Some of these results are doubtful; see the notes after them.", "values": {"formation_energy_eV_per_atom": -0.193, "energy_above_hull_meV_per_atom": 64, "cohesive_energy_eV_per_atom": 4.71, "band_gap_eV": 0.0, "states_at_fermi_level_per_eV_per_atom": 0.67, "unenhanced_sommerfeld_coefficient_mJ_per_K2_per_mol_of_atoms": 1.57, "density_g_per_cm3": 7.72, "volume_Å3_per_atom": 23.8, "magnetic_order": "none", "dimensions_of_bonding": 3, "is_polar": true, "nearest_neighbours_Å": {"Ru–Cu": 2.71, "La–Cu": 2.99, "La–Ru": 2.99}, "neighbours": {"La1": "3 Ru (1 at 2.99 and 2 at 3.12 Å), 4 Cu at 3.08 Å and 6 La (2 at 3.69 and 4 at 3.82 Å)", "La2": "3 Cu (2 at 2.99 and 1 at 3.17 Å), 4 Ru at 3.04 Å and 6 La (2 at 3.69 and 4 at 3.82 Å)", "Ru": "2 Cu at 2.71 Å (108° apart) and 7 La (1 at 2.99, 4 at 3.04 and 2 at 3.12 Å)", "Cu": "2 Ru at 2.71 Å (108° apart) and 7 La (2 at 2.99, 4 at 3.08 and 1 at 3.17 Å)"}, "lowest_mixture_of_other_formulas": [{"formula": "La2Ru", "space_group": "Pnma", "share_of_atoms": 0.6, "formation_energy_eV_per_atom": -0.319, "structure_is_from": "OQMD"}, {"formula": "LaCu5", "space_group": "P6/mmm", "share_of_atoms": 0.3, "formation_energy_eV_per_atom": -0.137, "structure_is_from": "the Materials Project"}, {"formula": "LaRu", "space_group": "P6_3/mmc", "share_of_atoms": 0.1, "formation_energy_eV_per_atom": -0.244, "structure_is_from": "OQMD"}], "energy_above_that_mixture_meV_per_atom": 64, "lower_form_from_a_second_start": {"space_group": "Amm2", "cell": {"a": 4.504, "b": 4.172, "c": 10.207}, "sites": [["La", "2a", 0, 0, 0], ["La", "2b", 0.5, 0, 0.2925], ["Ru", "2a", 0, 0, 0.7631], ["Cu", "2b", 0.5, 0, 0.5922]]}}, "structure": {"cell": {"a": 4.378, "b": 4.052, "c": 10.732}, "sites": [["La", "2a", 0, 0, 0], ["La", "2b", 0.5, 0, 0.2773], ["Ru", "2a", 0, 0, 0.721], ["Cu", "2b", 0.5, 0, 0.5723]], "relaxed_in": "r²SCAN", "before_relaxation": {"source": "a calculated one from the Alexandria database", "space_group": "Amm2", "cell": {"a": 4.405, "b": 4.044, "c": 10.831}, "sites": [["La", "2a", 0, 0, 0], ["La", "2b", 0.5, 0, 0.2768], ["Ru", "2a", 0, 0, 0.7195], ["Cu", "2b", 0.5, 0, 0.5698]]}}, "notes_on_the_results": {"notes": ["Started from a learned potential's guess instead, DFT relaxes the crystal into another form, with space group Amm2 and 23.97 Å³ per atom, which is 5 meV per atom lower.", "Neighbours in that form: La1 has 3 Ru (1 at 2.42 and 2 at 3.40 Å), 4 Cu at 3.21 Å and 6 La (4 at 3.73 and 2 at 3.74 Å). La2 has 3 Cu (2 at 2.92 and 1 at 3.06 Å), 4 Ru at 3.08 Å and 6 La (4 at 3.73 and 2 at 3.74 Å). Ru has 7 La (1 at 2.42, 4 at 3.08 and 2 at 3.40 Å) and 2 Cu at 2.85 Å. Cu has 2 Ru at 2.85 Å and 7 La (2 at 2.92, 1 at 3.06 and 4 at 3.21 Å).", "The other values and the later notes are of the crystal, and not of that form.", "Another structure of this formula, one from OQMD in space group P2_1/m, lies 44 meV per atom below the crystal. That structure has a formation energy of −0.237 eV per atom and 24.2 Å³ per atom, and is listed with 8 atoms in its primitive cell. On its own mesh of k-points, that structure's gap is zero in r²SCAN.", "No lower state came from starting with parallel or opposed spins."]}, "run_times": {"relaxation_and_ground_state": ["The learned potential PET-MAD, first guess at the structure, which DFT may not use (4 atoms): 9 s on 4 vCPUs (Intel Xeon).", "r²SCAN single point, 17 runs: from 5 s (4 atoms, 320 k-points, light settings) to 21 s (8 atoms, 160 k-points, spin-polarised, light settings) on 4 vCPUs (AMD EPYC), summing to 3.1 min.", "r²SCAN single point, 2 runs (8 atoms, 192 k-points, spin-polarised, light settings): 9 to 15 s each on 16 vCPUs.", "r²SCAN relaxation, 4 runs (4 atoms): from 7 s (420 k-points, 2 steps) to 20 s (420 k-points, 9 steps) on 4 vCPUs (AMD EPYC), summing to 45 s.", "r²SCAN relaxation, 2 runs (4 atoms): 17 s (2,352 k-points, 7 steps) and 65 s (2,304 k-points, 8 steps) on 16 vCPUs.", "r²SCAN single point with band energies (4 atoms, 480 k-points, bands at 358 k-points): 17 s on 4 vCPUs (AMD EPYC).", "Together these used 45 vCPU-minutes."]}}